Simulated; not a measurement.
{"formula": "Cs3As2Br9", "space_group": "P-3m1", "property": "band gap", "method": {"name": "HSE06, without phonons or spin–orbit coupling, but for the values that name the coupling", "program": "dft", "known_error": "In our tests on 150 semiconductors to which it gave 1 to 4 eV, HSE06 missed the measured gap by 0.3 eV on average, and was up to about 1 eV too narrow in ionic ones."}, "structure": {"cell": {"a": 7.634, "c": 9.359}, "sites": [["Cs", "1a", 0, 0, 0], ["Cs", "2d", "1/3", "2/3", 0.3245], ["As", "2d", "1/3", "2/3", 0.8114], ["Br", "3e", 0.5, 0, 0], ["Br", "6i", 0.1735, 0.8265, 0.6674]], "relaxed_in": "r²SCAN+rVV10", "starting_structure": "a calculated one, made by putting other elements into a structure from the Materials Project or the Crystallography Open Database and relaxing it with the learned potential PET-OMat"}, "values": {"band_gap_eV": 2.55, "gap_type": "direct", "valence_top_at": "Γ", "conduction_bottom_at": "Γ", "least_direct_gap_eV": 2.55, "band_gap_with_spin_orbit_eV": 2.5}, "ground_state": {"method": "r²SCAN+rVV10", "program": "dft", "energy_above_hull_meV_per_atom": 0, "band_gap_eV": 2.1, "magnetic_order": "none"}, "notes_on_the_results": {"notes": ["The gap with spin–orbit coupling is HSE06's, less the 0.05 eV that the coupling takes from the gap in r²SCAN on this structure."]}, "run_times": {"this_property": ["HSE06 single point with band energies (14 atoms, 18 k-points, bands at 3 k-points): 24 s on 16 vCPUs (AMD EPYC).", "r²SCAN single point, 2 runs (14 atoms): 9 s (18 k-points) and 15 s (100 k-points) on 4 vCPUs (AMD EPYC).", "r²SCAN single point with band energies, 2 runs (14 atoms, 18 k-points): 12 s (bands at 24 k-points) and 18 s (bands at 15 k-points) on 4 vCPUs (AMD EPYC).", "r²SCAN+SOC single point with band energies (14 atoms, 18 k-points, with a search for the band edges over many further k-points): 11 s on 16 vCPUs (AMD EPYC).", "Together these used 13 vCPU-minutes.", "Of these, the runs added for a study of the band edges with spin–orbit coupling (methods run: r²SCAN, r²SCAN+SOC) used 6.5 vCPU-minutes.", "A calculation may also rest on runs that weren't added for it."]}}